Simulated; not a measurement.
{"formula": "Cs2MnSnBr6", "space_group": "Fm-3m", "property": "altermagnetism and spin splitting", "method": {"name": "r²SCAN+U+rVV10 (U = 1.7 eV on Mn)", "program": "dft", "known_error": "Its classing of a given order agreed with a second analysis for all 137 antiferromagnets in our tests, so it is as sure as the calculated order and structure."}, "notes": ["In the calculated order, spins are opposed in half of the Mn–Mn pairs at 7.88 Å and in all at 11.15 Å. The real crystal's pattern can be another.", "The values leave out spin–orbit coupling.", "The remaining notes are on the crystal's structure and ground state.", "In our tests on five chlorides and bromides, the gap in r²SCAN with a U was up to 1.5 eV too narrow.", "r²SCAN+U+rVV10 can choose the wrong magnetic order, or give one to a crystal that really has none."], "values": {"is_altermagnet": false, "largest_spin_moment_within_a_sphere_μB": 4.52}, "structure": {"cell": {"a": 11.146}, "sites": [["Cs", "8c", 0.25, 0.25, 0.25], ["Mn", "4a", 0, 0, 0], ["Sn", "4b", 0.5, 0.5, 0.5], ["Br", "24e", 0.2394, 0, 0]], "relaxed_in": "r²SCAN+U+rVV10 (U = 1.7 eV on Mn)", "starting_structure": "a calculated one from the Alexandria database"}, "ground_state": {"method": "r²SCAN+U+rVV10", "program": "dft", "energy_above_hull_meV_per_atom": 17, "magnetic_order": "antiferromagnetic"}, "notes_on_the_results": {"notes": ["It isn't an altermagnet, since a translation takes one spin's atoms to the other's, which makes the two spins' bands the same at every k-point. None of the orders that were searched is one."]}}